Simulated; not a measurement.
{"property": "core-level binding energies and their shifts (XPS)", "surface": "zinc-blende ZnS(110), with one H₂S for each top Zn, a third of them split into SH and H", "species": "O3 (ozone), after a reaction on the surface. It is split into HO2 (with H from the slab, bonded to the surface's S) and HOS (with SH from the slab, bonded to the surface's Zn). Within the adsorbate 1 O–O bond opened. Within the slab 1 S–Zn and 1 S–H bonds opened.", "structure_from": "r²SCAN+rVV10 in our DFT code relaxed it, after a search with a learned potential. That search was for the whole adsorbate and met this product on the way, so other products may lie lower, and the barrier to it wasn't calculated. In that functional it lies at -3.62 eV from the clean slab and the free adsorbate.", "series": ["Core levels of the products of the adsorption of oxidants on zinc-blende ZnS(110), with one H₂S for each top Zn, a third of them split into SH and H, changing the oxidant"], "slab": "The slab was cut from the bulk crystal, with 5 atomic layers and a bare, relaxed back. The lowest 2 are held. The top's arrangement is the lowest in DFT of several that annealing with the learned potential PET-MAD-S proposed. Here its cell has 30 Zn, 36 S, 12 H and 3 O in all, on 1.22 nm², which makes 0.82 of the added species per nm². Its whole H₂S molecules would probably leave at the temperatures of deposition. The clean face is metastable, as a rearranged form of a slab of 78 atoms lies about 0.1 eV lower in r²SCAN+rVV10.", "definition": "A binding energy is the energy that takes one electron out of that atom's core shell, with the other electrons relaxed and the nuclei held, as in the main line of an X-ray photoelectron spectrum (XPS). It counts from the clean face's vacuum level, with the substrate's own lines held where they are on the clean face, as spectra are aligned in practice. A measured spectrum counts from the sample's Fermi level, and so lies several eV lower, so it's the distances between the lines here, the substrate's included, that compare with one. A shift is this line less the other, so that a positive one is a higher binding energy. Its initial-state part is the change in the depth of the shell's Kohn–Sham level without a hole, and its final-state part is the rest, which is negative where the hole is better screened. Satellites, multiplets and vibrations are left out.", "method": "Plane-wave PAW DFT in VASP 6.6.1, in r²SCAN, HSE06 and PBEsol, all on that one structure, with a cutoff of 450 eV, real-space projectors, Gaussian smearing of 0.05 eV, a shifted 2×2 mesh, and the Coulomb kernel cut off across the vacuum. The PAW files are Zn, S_GW, H and O. Each energy is the difference of two self-consistent total energies, with and without the hole (ΔSCF). The hole is spherical and has no spin, and the rest of the core is frozen. The runs have no spin. The electron leaves the slab. Our own classical correction turns the thin slab, with a hole in every cell, into a thick solid with one hole. It treats the hole as a charge in a layered dielectric (after Komsa and Pasquarello, Phys. Rev. Lett. 110, 095505, 2013), whose permittivity is the slab's own answer to a field in r²SCAN. With a hole the bands' fillings are held, with few or no empty bands, so VASP's warnings of too few bands and of their order are expected. The energy is minimised until a step gains under 3 meV, or for at most 16 steps (twice, if those still gain over 30), in PBEsol from the ground state's orbitals, and then in each other functional from the last one's. That aims at the state which grows out of the ground state, though where the hole pulls an empty level down, electrons can drift into it. HSE06 took one point of that mesh, plus r²SCAN's change from there to the whole mesh. Charges are Bader's, from critic2, and count the hole's own. They're only a rough guide to a shift, since a hole makes its atom's basin swell, and the border between two atoms of one element moves easily. So a species' gain of Bader electrons overstates what the hole draws from the slab, most of all where its atom is bonded to the surface. A bond here is a distance within about 0.4 Å of the sum of two covalent radii.", "scale": "The calculation gives only differences, so each functional is made to match one measured line of each element, which no shift depends on: O 1s at 539.9 eV in H2O gas (as given by Ozaki et al., 2016); S 2p3/2 at 170.2 eV in H2S gas (as given by Jolly, 1980); Zn 2p3/2 at 1021.8 eV from the Fermi level in zinc (as given by the X-Ray Data Booklet), with HSE06 made to match r²SCAN on ZnMe2 gas instead. ", "known_errors": "Our lab check was on bare and ended faces of Si, Ge, diamond and SiC, small organic molecules on Si and Ge, and bare III–V faces. r²SCAN missed 31 measured shifts between two lines of one element in one sample by 0.12 eV on average, or 25% of their mean size (HSE06 by 0.12 eV and PBEsol by 0.14 eV), and by 0.6 at most, and had the right sign in 24 of the 25 of 0.2 eV or more. It missed 6 distances between lines of unlike elements by 0.17 eV on average, or 0.06% (HSE06 by 0.16 eV and PBEsol by 0.24 eV), and by 0.3 at most. In a change of those from one species or surface to another it missed by 0.23 eV, or 25% of the changes' mean size. That met our own marks. It had no case like this one, with such a species on this sort of substrate, so these values' errors may be larger. The scale of Zn is set in a metallic crystal, and carries over to other materials less well. On such scales r²SCAN's binding energies of gases were off from measurements by -0.1 to +0.1 eV for Sn, -1.2 to -0.3 eV for Ti, -1.1 to -0.3 eV for Cr, +0.3 to +0.4 eV for Fe and +0.2 to +0.9 eV for Co (at most 0.3%), and no other element was tested. A distance between such a line and another element's has that error too, and shifts between like compounds should be surer. On the molecules by which we chose the PAW files, r²SCAN's shifts differed on average from those of all-electron PySCF, whose whole core relaxes, by 0.03 eV for O (2%; 8 molecules; 0.05 eV in the final-state part alone), 0.29 eV for S (6%; 6 molecules; 0.05 eV in the final-state part alone) and 0.14 eV for Zn (6%; 3 molecules; 0.29 eV in the final-state part alone). In tests on a few insulators and semiconductors, a line moved by 0.03 eV on average and 0.16 at most with the holes twice as far apart, at the same coverage (21 holes, in PBEsol); by 0.03 eV on average and 0.10 at most with a thicker slab (9 holes, in PBEsol); by 0.01 eV on average and 0.08 at most with a finer k-mesh (15 holes, in PBEsol); by 0.03 eV on average and 0.13 at most with a cutoff of 600 eV and exact projectors (9 holes, in r²SCAN). Between our thin slabs of one compound, the distance of the substrate's own lines from each other varies by up to about 0.4 eV (0.7 in SrTiO₃). No shift of a surface species from a free molecule was checked against measurements, and such a one also has the error of the face's vacuum level. The lines are for this coverage, and include the field of the species in the other cells. In three PBEsol tests outside metals, a quarter of the coverage moved a line by 0.14 to 0.37 eV, or 14 to 27% of the species' change to the vacuum level. A line also depends on its structure: bonds 0.02 Å shorter moved one molecule's Hf 4f by 0.22 eV.", "substrate": {"about": "Its own lines are of a hole on one atom near the clean slab's middle, which is only 6 Å under its outermost atoms, moved by their initial-state shifts to the mean of that element's atoms there.", "binding_energy_eV": {"Zn 2p3/2": {"r²SCAN": 1026.57, "HSE06": 1026.63, "PBEsol": 1026.46}, "S 2p3/2": {"r²SCAN": 166.37, "HSE06": 166.36, "PBEsol": 166.47}}, "electronic_permittivity_in_the_slab's_middle_in_r²SCAN": 5.4, "change_of_the_vacuum_level_from_the_clean_face's_in_r²SCAN_eV": 0.24}, "lines": [{"line": "O 1s", "atom": "O1", "which_is": "O, bonded to S and Zn of the surface", "atoms_like_it_with_itself": 1, "bond_lengths_ang": {"surface S": [1.5], "surface Zn": [2.08]}, "height_over_the_clean_face's_outermost_heavy_atom_ang": -0.4, "binding_energy_eV": {"r²SCAN": 537.59, "HSE06": 537.58, "PBEsol": 537.55}, "shifts": [{"from": "free O3's O bonded to O", "eV": {"r²SCAN": -4.16, "HSE06": -4.18, "PBEsol": -4.22}, "initial-state_part_in_r²SCAN_eV": -1.8, "final-state_part_in_r²SCAN_eV": -2.36}], "in_r²SCAN": {"bader_charge_without_and_with_the_hole_e": [-1.3, -0.77], "species'_gain_of_bader_electrons_with_the_hole": 0.31, "correction_for_the_hole's_images_already_included_eV": 2.69}}, {"line": "O 1s", "atom": "O2", "which_is": "O in HO2, bonded to O, and to S of the surface", "atoms_like_it_with_itself": 1, "bond_lengths_ang": {"O": [1.46], "surface S": [1.6]}, "height_over_the_clean_face's_outermost_heavy_atom_ang": 1.8, "rerun": "So r²SCAN and HSE06 were run again from r²SCAN's own ground state, which stops sooner, with less of that transfer, and those are the values here. Where a transfer is real, the first value may be the better one. PBEsol's correction for the images takes the new dipole too. At first r²SCAN gave 539.09 eV.", "doubt": "Its energy was slow to settle, probably as electrons drifted into a level that the hole pulls down. So every functional's value may include some or all of that transfer, and a measured line may be split, or lie higher. ", "binding_energy_eV": {"r²SCAN": 539.44, "HSE06": 539.57, "PBEsol": 539.36}, "shifts": [{"from": "free O3's O bonded to O", "eV": {"r²SCAN": -2.31, "HSE06": -2.18, "PBEsol": -2.42}, "initial-state_part_in_r²SCAN_eV": 0.2, "final-state_part_in_r²SCAN_eV": -2.51}], "in_r²SCAN": {"bader_charge_without_and_with_the_hole_e": [-0.68, -0.39], "species'_gain_of_bader_electrons_with_the_hole": 0.47, "correction_for_the_hole's_images_already_included_eV": 2.75}}, {"line": "O 1s", "atom": "O3", "which_is": "O in HO2, bonded to H and O", "atoms_like_it_with_itself": 1, "bond_lengths_ang": {"H": [1.02], "O": [1.46]}, "hydrogen_bonds": ["donated to S, 2.01 Å from the H"], "height_over_the_clean_face's_outermost_heavy_atom_ang": 1.1, "rerun": "So r²SCAN and HSE06 were run again from r²SCAN's own ground state, which stops sooner, with less of that transfer, and those are the values here. Where a transfer is real, the first value may be the better one. PBEsol's correction for the images takes the new dipole too. At first r²SCAN gave 537.49 eV.", "doubt": "Its energy was slow to settle, probably as electrons drifted into a level that the hole pulls down. So every functional's value may include some or all of that transfer, and a measured line may be split, or lie higher. ", "binding_energy_eV": {"r²SCAN": 537.92, "HSE06": 538.13, "PBEsol": 537.76}, "shifts": [{"from": "free O3's O bonded to O", "eV": {"r²SCAN": -3.83, "HSE06": -3.63, "PBEsol": -4.01}, "initial-state_part_in_r²SCAN_eV": -1.31, "final-state_part_in_r²SCAN_eV": -2.52}], "in_r²SCAN": {"bader_charge_without_and_with_the_hole_e": [-0.6, -0.4], "species'_gain_of_bader_electrons_with_the_hole": 0.5, "correction_for_the_hole's_images_already_included_eV": 2.73}}, {"line": "S 2p3/2", "atom": "S4", "which_is": "surface S bonded to H, and to 2 O of the species", "atoms_like_it_with_itself": 1, "bond_lengths_ang": {"H": [1.38], "species O": [1.5, 1.6]}, "height_over_the_clean_face's_outermost_heavy_atom_ang": 0.9, "rerun": "So r²SCAN and HSE06 were run again from r²SCAN's own ground state, which stops sooner, with less of that transfer, and those are the values here. Where a transfer is real, the first value may be the better one. PBEsol's correction for the images takes the new dipole too. At first r²SCAN gave 172.12 eV.", "doubt": "Its energy was slow to settle, probably as electrons drifted into a level that the hole pulls down. So every functional's value may include some or all of that transfer, and a measured line may be split, or lie higher. ", "binding_energy_eV": {"r²SCAN": 172.29, "HSE06": 172.57, "PBEsol": 171.93}, "shifts": [{"from": "the substrate's own line", "eV": {"r²SCAN": 5.92, "HSE06": 6.21, "PBEsol": 5.46}, "initial-state_part_in_r²SCAN_eV": 4.65, "final-state_part_in_r²SCAN_eV": 1.27}], "in_r²SCAN": {"bader_charge_without_and_with_the_hole_e": [1.85, 1.28], "correction_for_the_hole's_images_already_included_eV": 2.7}}, {"line": "Zn 2p3/2", "atom": "Zn5", "which_is": "surface Zn bonded to 3 S, and to O of the species", "atoms_like_it_with_itself": 1, "bond_lengths_ang": {"S": [2.26, 2.27, 2.35], "species O": [2.08]}, "height_over_the_clean_face's_outermost_heavy_atom_ang": -2.2, "binding_energy_eV": {"r²SCAN": 1026.95, "HSE06": 1027.02, "PBEsol": 1026.82}, "shifts": [{"from": "the substrate's own line", "eV": {"r²SCAN": 0.38, "HSE06": 0.38, "PBEsol": 0.36}, "initial-state_part_in_r²SCAN_eV": 0.09, "final-state_part_in_r²SCAN_eV": 0.29}], "in_r²SCAN": {"bader_charge_without_and_with_the_hole_e": [1.02, 1.52], "correction_for_the_hole's_images_already_included_eV": 2.45}}, {"line": "S 2p3/2", "atom": "S6", "which_is": "surface S bonded to H and Zn", "atoms_like_it_with_itself": 1, "bond_lengths_ang": {"H": [1.35], "Zn": [2.26]}, "hydrogen_bonds": ["donated to S, 2.59 Å from the H", "accepted from O, 2.01 Å from the H"], "height_over_the_clean_face's_outermost_heavy_atom_ang": 0.1, "binding_energy_eV": {"r²SCAN": 166.4, "HSE06": 166.38, "PBEsol": 166.45}, "shifts": [{"from": "the substrate's own line", "eV": {"r²SCAN": 0.03, "HSE06": 0.02, "PBEsol": -0.03}, "initial-state_part_in_r²SCAN_eV": -0.76, "final-state_part_in_r²SCAN_eV": 0.79}], "in_r²SCAN": {"bader_charge_without_and_with_the_hole_e": [-0.51, -0.32], "correction_for_the_hole's_images_already_included_eV": 2.62}}], "agreement_of_the_functionals": {"shifts_whose_sign_they_agree_on": 5, "shifts_whose_sign_they_disagree_on": 0, "other_shifts_within_0.1_eV_of_zero_in_one_or_more": 1, "their_mean_span": "0.25 eV, or 9% of the shifts' mean size"}, "clean_face's_top_atoms'_binding_energies_in_r²SCAN_eV": ["S bonded to 2 H and Zn, 0.1 Å deep: 168.48", "Zn bonded to 4 S, 2.0 Å deep: 1026.65", "S bonded to H and Zn, 0.0 Å deep: 166.49", "S bonded to H and 3 Zn, 2.2 Å deep: 167.68", "S bonded to 3 Zn, 1.9 Å deep: 166.10", "S bonded to 4 Zn, 3.8 Å deep: 166.49", "Zn bonded to 4 S, 3.9 Å deep: 1026.50"], "structure": {"about": "In Å, with z along the outward normal. The atoms with lines are numbered, and the rest of the species and the slab's nearest atoms follow.", "cell_ang": [[11.391, 0.0, 0.0], [0.0, 10.739, 0.0], [0.0, 0.0, 22.0]], "atoms": ["O1 0.00 0.00 0.00", "O2 -1.13 -0.79 2.18", "O3 -2.01 -1.72 1.49", "S4 0.24 -0.58 1.37", "Zn5 -0.20 -1.11 -1.75", "S6 -4.23 0.10 0.51", "H -2.74 -1.09 1.18", "H -3.44 1.10 0.06", "H 0.44 -1.91 1.09", "Zn -4.35 -0.97 -1.48", "S 1.60 -2.45 -1.50", "S -0.38 0.33 -3.50", "S -2.24 -2.28 -1.75", "H -2.04 -3.11 -0.70", "H -8.90 0.82 0.01", "H -10.03 2.32 -0.70", "H -6.98 1.27 -0.26", "H 0.15 -4.04 -0.24", "H -2.92 -4.89 0.42", "S -7.72 0.25 0.32", "Zn 1.54 -3.70 -3.45"]}, "run_times": ["the ground state of a slab in VASP, in PBEsol and then r²SCAN, with its answer to a field (81 atoms): 838 s on 16 vCPUs (AMD EPYC).", "the ground state of a slab in VASP, in PBEsol and then r²SCAN and then HSE06 (81 atoms): 1,006 s on 16 vCPUs (AMD EPYC).", "a core hole of a slab in VASP, in PBEsol and then r²SCAN, 6 runs (81 atoms): 430 to 492 s each on 16 vCPUs (AMD EPYC, Intel Xeon).", "a core hole of a slab in VASP, in PBEsol and then r²SCAN and then HSE06, 6 runs (81 atoms): 632 to 1,925 s each on 16 vCPUs (AMD EPYC, Intel Xeon).", "a core hole of a slab in VASP, in r²SCAN, 3 runs (81 atoms): 417 to 1,282 s each on 16 vCPUs (AMD EPYC, Intel Xeon).", "a core hole of a slab in VASP, in r²SCAN and then HSE06, 3 runs (81 atoms): 1,245 to 2,318 s each on 16 vCPUs (AMD EPYC, Intel Xeon)."]}